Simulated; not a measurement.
{"formula": "FeNi6Sb", "space_group": "P-6m2", "property": "magnetic ground state among collinear orders", "method": {"name": "r²SCAN", "program": "dft", "known_error": "On metals of V to Ni other than oxides and halides in our tests, it told rightly whether a magnet has a net moment or is an antiferromagnet in 82 of 96, made strong magnets' net moments 14% too large on average, and gave moments to 13 of 22 that have no magnetic order. Its competing phases and elements may have used any of our builds. Put on one zero, their energies agreed within 0.13 meV per atom in nine of ten, but about one magnetic run in fifty ended in another state."}, "notes": ["The moments are spins alone, and a site's is that within a sphere whose radius is about 0.4 of its atom's shortest bond.", "A label such as Ni1 counts that element's sites, in the structure's order.", "The values with spin–orbit coupling rest on a further run, with no atom moved and the spins started along c. All the others leave it out.", "Moments that are too large can reverse the polarisation's sign, as they do in iron.", "r²SCAN puts the magnetic metals Cr, Fe and Co too low in energy beside many of their compounds, so one that has been made can seem unstable, most of all where that element is among its competing phases.", "In our tests r²SCAN made most magnetic metals' net moments too large, a few by over half. A weak moment can be several times too large, and even a large one may not be real."], "caution": "Some of these results are doubtful; see the notes after them.", "values": {"magnetic_order": "ferromagnetic", "kind_of_order_is_decided_in_this_method": true, "net_moment_μB_per_formula_unit": 5.86, "magnetisation_T": 0.73, "site_moments_μB": {"Fe": 3.29, "Ni1": 0.51, "Ni2": 0.48}, "spin_polarisation_at_fermi_level_percent": -52, "with_spin_orbit": {"sizes_of_spin_moments_μB": {"Fe": 3.28, "Ni": 0.49}, "net_spin_moment_μB_per_formula_unit": 5.84}, "without_it_on_the_same_k_points": {"sizes_of_spin_moments_μB": {"Fe": 3.29, "Ni": 0.5}, "net_spin_moment_μB_per_formula_unit": 5.86}, "list_of_orders": [{"order": "parallel spins", "energy_meV_per_magnetic_atom": 0}, {"order": "spins opposed in none of the Fe–Fe pairs at 4.14 Å and 1/3 at 5.12 Å", "energy_meV_per_magnetic_atom": 16.0}, {"order": "spins opposed in none of the Fe–Fe pairs at 4.14 Å and 2/3 at 5.12 Å", "energy_meV_per_magnetic_atom": 27}, {"order": "spins opposed in all of the Fe–Fe pairs at 4.14 Å and none at 5.12 Å", "energy_meV_per_magnetic_atom": 36}]}, "structure": {"cell": {"a": 5.117, "c": 4.141}, "sites": [["Fe", "1a", 0, 0, 0], ["Ni", "3j", 0.5075, 0.4925, 0], ["Ni", "3k", 0.8319, 0.1681, 0.5], ["Sb", "1d", "1/3", "2/3", 0.5]], "relaxed_in": "r²SCAN", "starting_structure": "a calculated one from the Alexandria database"}, "ground_state": {"method": "r²SCAN", "program": "dft", "energy_above_hull_meV_per_atom": 79}, "notes_on_the_results": {"notes": ["By their coarse meshes of k-points, the list's energies can be several meV off.", "The polarisation is averaged over about 0.1 eV, and is negative since it favours the minority spin.", "Another structure of this formula, one from Alexandria in space group P4/mmm, lies 43 meV per atom below the crystal.", "This is the lowest state found from seven collinear starts. The list's distances and energies, per magnetic atom, are from rougher runs with fewer k-points, on the structure relaxed from parallel spins. With the two compared states relaxed and with the full k-points, the best other state of short period (spins opposed in none of the pairs at 4.14 Å and 2/3 at 5.12 Å) lies 27 meV per magnetic atom higher. An order that turns over less often, as with two layers up and two down, or unevenly, as with one spin in four, lies closer to parallel spins, at +16.0 meV per magnetic atom in the rougher runs, but isn't counted as the best other state. The list leaves out further states, from +54 up. The atoms that count as magnetic here are all of the Fe and half of the Ni."]}}